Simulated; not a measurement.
{"formula": "KEu2Si4O10F", "space_group": "P2_1/c", "property": "refractive index and optical absorption", "method": {"name": "r²SCAN by independent particles, moved to HSE06's gap, without excitons, local fields, phonons or spin–orbit coupling", "program": "dft", "known_error": "Our tests don't cover a spectrum that fails its checks."}, "notes": ["Optical spectrum by independent particles, in the DFT code with r²SCAN, without excitons, local fields, phonons or spin–orbit coupling. Every transition is moved up by 1.90 eV, which makes the least direct gap 2.05 eV, as in HSE06. That is also its band gap.", "The remaining notes are on the crystal's structure and ground state.", "r²SCAN can make the volume of a compound of divalent Eu 5% too small.", "r²SCAN puts europium's filled 4f states too high, so the real gap may be much wider than r²SCAN's.", "r²SCAN can choose the wrong magnetic order, or give one to a crystal that really has none."], "caution": "Some of these results are doubtful; see the notes after them.", "values": {"refractive_index_at_589_nm": null, "onset_of_direct_absorption_at_1_per_μm_eV": null}, "structure": {"cell": {"a": 11.474, "b": 8.412, "c": 12.881, "beta": 123.36}, "sites": [["K", "4e", 0.1044, 0.2183, 0.073], ["Eu", "4e", 0.4186, 0.221, 0.9601], ["Eu", "4e", 0.4332, 0.0202, 0.7208], ["Si", "4e", 0.1238, 0.5343, 0.2427], ["Si", "4e", 0.1926, 0.5229, 0.9172], ["Si", "4e", 0.2474, 0.6556, 0.7319], ["Si", "4e", 0.2557, 0.6221, 0.5046], ["O", "4e", 0.027, 0.5432, 0.8615], ["O", "4e", 0.1247, 0.5621, 0.3695], ["O", "4e", 0.1258, 0.7098, 0.1888], ["O", "4e", 0.2056, 0.5779, 0.5983], ["O", "4e", 0.2157, 0.5163, 0.8024], ["O", "4e", 0.2474, 0.0744, 0.7643], ["O", "4e", 0.2641, 0.127, 0.5046], ["O", "4e", 0.2679, 0.6835, 1.0012], ["O", "4e", 0.4001, 0.5414, 0.5454], ["O", "4e", 0.403, 0.7198, 0.8102], ["F", "4e", 0.4277, 0.1878, 0.2866]], "relaxed_in": "r²SCAN", "starting_structure": "a measured one from the Crystallography Open Database"}, "ground_state": {"method": "r²SCAN", "program": "dft", "energy_above_hull_meV_per_atom": 0, "magnetic_order": "ferromagnetic", "kind_of_order_is_decided_in_this_method": false}, "notes_on_the_results": {"notes": ["The unshifted direct gap is under 0.15 eV. The dipoles grow as one over that gap, and a shift doesn't shrink them, so the absorption near the edge can be far too high. So none of the figures in these notes is given as a value.", "The transition across r²SCAN's least direct gap, at Γ, is forbidden or nearly so: its Kane energy 2|p|²/m is under 0.01 eV. No transition at that point up to 3.0 eV higher has a mean Kane energy of 1 eV.", "Averaged over polarisations, absorption reaches 1 per μm (10⁴ cm⁻¹) at 2.11 eV, which is 0.06 eV above the band gap of 2.05 eV, and 10 per μm at 2.70 eV. At 589 nm (2.10 eV) it is 0.89 per μm.", "The polarisations' onsets lie close together: their spread, from where one reaches 1 per μm to where all do, is 0.07 eV.", "Up to 9 eV, the mean ε₂, smoothed by 0.1 eV, has peaks of 1.3 at 2.7 eV and 0.64 at 4.6 eV.", "With the ions held, the mean permittivity is 2.77 in the static limit, for a long-wave index of 1.66 and a birefringence of 0.047. At 589 nm the mean refractive index is 1.82 (1.73 nearly perpendicular to the bc plane, 1.85 along b and 1.87 at 5° from c), with a birefringence of 0.146. That photon's energy lies above the direct gap, so the index there is the real part of a complex one, and can change fast with the wavelength. The mean index rises by 0.0873 from 656 to 486 nm, for an Abbe number of 9.4, which doesn't count, since the crystal absorbs at or near those wavelengths.", "Sunlight (AM1.5G) offers 13.5 mA/cm² above the band gap of 2.05 eV, of which a film 500 nm thick on a mirror, with no reflection at its front, absorbs 11.6. With only the radiative loss of a perfect absorber with that gap, the film's efficiency would be 18.6%.", "The shift exceeds the gap that it corrects, so the strength of the absorption near the edge is uncertain. In a magnet one shift for all transitions is crude, and those within an ion's own shell, which colour many such crystals, are missing. r²SCAN misplaces the f levels of Eu, so the transitions from or to them are unreliable.", "The remaining notes are on the crystal's structure and ground state.", "Going by its formulas, the lowest mixture of competing phases holds more trivalent Eu than the crystal does. r²SCAN binds that ion too weakly, and so puts the crystal too low against that mixture.", "The magnetic order is undecided, since the lowest states are too close to rank with confidence."]}, "run_times": {"this_property": ["HSE06 single point with band energies (72 atoms, 6 k-points, bands at 1 k-point, spin-polarised): 70 s on 32 vCPUs (AMD EPYC).", "r²SCAN single point with independent-particle optics (72 atoms, 48 k-points, 594 bands, k·p interpolation between the k-points, spin-polarised): 5.6 min on 16 vCPUs (AMD EPYC).", "r²SCAN single point with independent-particle optics (72 atoms, 48 k-points, 1 k-point for the optics, 178 empty bands, spin-polarised): 6.0 min on 16 vCPUs (AMD EPYC).", "Together these used 3.7 vCPU-hours."]}}